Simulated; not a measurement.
{"formula": "Ti3TaRh4", "space_group": "Pmma", "property": "Bader charges", "method": {"name": "r²SCAN, with Bader's analysis of the density", "program": "our DFT code", "known_error": "In our tests on over 100 crystals, our DFT code's and VASP's mean charges of an element differed by 0.01 e in the median, and by about 0.3 e at most, in perchlorates, where our DFT code's match a calculation with all the electrons."}, "notes": ["A Bader charge is not an oxidation state: in a salt it's usually smaller, and in an alloy it also counts how the atoms share the space.", "Our own script averages the atoms' charges, and gives any maximum of the density on a bond between two like atoms of a non-metal or metalloid to those atoms.", "Electrons between the atoms, as in an electride, count as an atom's unless the density has a maximum there.", "The values leave out spin–orbit coupling."], "values": {"mean_charges_e": {"Ti": 1.43, "Ta": 1.19, "Rh": -1.37}, "mean_basin_volumes_Å3": {"Ti": 9.7, "Ta": 14.0, "Rh": 19.3}}, "structure": {"cell": {"a": 8.894, "b": 5.792, "c": 4.675}, "sites": [["Ti", "2a", 0, 0, 0], ["Ti", "2e", 0.25, 0, 0.4312], ["Ti", "2f", 0.25, 0.5, 0.4373], ["Ta", "2b", 0, 0.5, 0], ["Rh", "4h", 0, 0.2491, 0.5], ["Rh", "4k", 0.25, 0.248, 0.9086]], "relaxed_in": "r²SCAN", "starting_structure": "a calculated one from the Alexandria database"}, "ground_state": {"method": "r²SCAN", "program": "our DFT code", "energy_above_hull_meV_per_atom": 61, "magnetic_order": "none"}, "run_times": {"this_property": ["Our DFT code, r²SCAN single point with Bader charges (16 atoms, 378 k-points): 15 s on 16 vCPUs (AMD EPYC)."]}}